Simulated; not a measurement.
{"formula": "Ca3ZnSi2", "space_group": "Pnma", "property": "plasma frequency and Fermi velocity", "method": {"name": "r²SCAN", "program": "The DFT code and BoltzTraP2 26.3.1", "known_error": "In our tests on 28 metals, its plasma frequencies missed the measured ones by 13% in the median and were mostly too high, most of all in the magnets Fe and FeSn, at 1.7 and 2.6 times the measured."}, "notes": ["BoltzTraP2 interpolated the bands from 450 irreducible k-points. The sums over the Fermi surface are at 300 K, without spin–orbit coupling. The plasma frequency is Drude's, unscreened. All electrons are taken to have one mean free path λ, which isn't calculated. Correlations that make electrons heavier are left out."], "caution": "Some of these results are doubtful; see the notes after them.", "structure": {"cell": {"a": 11.727, "b": 4.28, "c": 11.918}, "sites": [["Ca", "4c", 0.0589, 0.25, 0.1185], ["Ca", "4c", 0.1996, 0.25, 0.8123], ["Ca", "4c", 0.374, 0.25, 0.0611], ["Zn", "4c", 0.1294, 0.25, 0.3703], ["Si", "4c", 0.3056, 0.25, 0.4878], ["Si", "4c", 0.468, 0.25, 0.8166]], "relaxed_in": "r²SCAN", "starting_structure": "a calculated one from the Alexandria database"}, "values": {"plasma_frequency_eV": 1.61, "rms_fermi_velocity_1e5_m_per_s": 2.87, "resistivity_times_mean_free_path_1e-16_ohm_m2": 63.1, "lowest_plasma_frequency_eV": 0.67, "highest_plasma_frequency_eV": 2.61, "resistivity_times_mean_free_path_along_best_axis_1e-16_ohm_m2": 27.2, "resistivity_times_mean_free_path_along_worst_axis_1e-16_ohm_m2": 203}, "ground_state": {"method": "r²SCAN", "program": "dft", "energy_above_hull_meV_per_atom": 47, "magnetic_order": "none"}, "notes_on_the_results": {"notes": ["The plasma frequency is 2.61 eV along b, 0.73 along c and 0.67 along a, with a root mean square of 1.61. On their own k-mesh, these sums have 0.30 states per eV and atom at the Fermi level.", "The resistivity times λ is 27.2 × 10⁻¹⁶ Ω m² along b, 173 along c and 203 along a, with a harmonic mean of 63.1.", "Its free electrons move almost only along one direction. Such a metal often opens a gap by a Peierls distortion, which needs a larger cell or less symmetry than the relaxation allows."]}, "run_times": {"this_property": ["r²SCAN single point with band energies, 7 runs (24 atoms, 84 k-points): from 17 s (bands at 32 k-points) to 72 s (bands at 450 k-points) on 16 vCPUs (AMD EPYC), summing to 5.3 min.", "BoltzTraP2, band interpolation and Boltzmann transport, 4 runs (24 atoms, 9 bands): from 2 s (180 irreducible k-points) to 4 s (450 irreducible k-points) on 4 vCPUs (AMD EPYC), summing to 13 s.", "Together these used 85 vCPU-minutes."]}}